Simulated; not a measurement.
{"formula": "Y2Pt3AlSi4", "space_group": "P-4m2", "property": "optical response and colour of a metal", "method": {"name": "r²SCAN", "program": "dft", "known_error": "In our tests on 21 metals, its reflectance near 633 nm missed the measured one by 4 percentage points in the median, but by 19 to 28 in copper, TiN and AuAl₂, and in an earlier test by 38 in VN."}, "notes": ["The spectrum is that of independent particles, without local fields or spin–orbit coupling. The free electrons' damping isn't calculated, but taken as 0.1 eV. The transitions between bands are smeared by 0.1 eV, and their lifetimes, which would smooth peaks and dips, are left out.", "A reflectance is a flat surface's at normal incidence, and the colour is that of its mirror reflection in daylight. They and ε are means over polarisations. The film is free-standing and has that mean ε, and the sunlight is AM1.5G. The sphere is far smaller than the wavelength, and a value for a range is a mean over photon energy.", "The lowest plasmon is taken as the first energy at which ε₁ rises through zero with an ε₂ under 2, or under 5 if that zero is sharp. The strongest peak of energy loss can lie far higher. Over 8 eV ε₁ often grazes zero, so the plasmon can be many eV wide, and another zero could have counted. Its energy hasn't been tested against measurement."], "structure": {"cell": {"a": 4.05, "c": 10.463}, "sites": [["Y", "2g", 0, 0.5, 0.2494], ["Pt", "1a", 0, 0, 0], ["Pt", "2g", 0, 0.5, 0.6271], ["Al", "1b", 0.5, 0.5, 0], ["Si", "1c", 0.5, 0.5, 0.5], ["Si", "1d", 0, 0, 0.5], ["Si", "2g", 0, 0.5, 0.8548]], "relaxed_in": "r²SCAN", "starting_structure": "a calculated one from the Alexandria database"}, "values": {"unscreened_plasma_energy_of_free_electrons_eV": 4.56, "least_unscreened_plasma_energy_over_polarisations_eV": 2.94, "polarisation_of_plasmon_and_onset": "across c", "lowest_plasmon_eV": 17.77, "interband_onset_eV": null, "reflectance_percent": {"450 nm": 45, "550 nm": 44, "633 nm": 46, "650 nm": 46}, "permittivity_at_633_nm": {"ε1": 4.1, "ε2": 15}, "interband_ε2": {"0.5 eV": 54, "0.75 eV": 29, "1 eV": 22, "1.25 eV": 19, "1.5 eV": 14, "2 eV": 15, "3 eV": 14, "5 eV": 8.2}, "colour_CIELAB": {"L*": 73, "a*": 1, "b*": 1, "C*": 1}, "sunlight_absorbed_by_an_opaque_piece_percent": 46, "daylight_through_a_10_nm_film_percent": 30, "width_of_hyperbolic_range_eV": 0.0, "absorption_of_a_small_sphere_in_water_um2_per_um3": {"400 to 700 nm": 15, "700 to 1350 nm": 8.0}, "mean_interband_ε2_from_800_to_2500_nm": 25}, "ground_state": {"method": "r²SCAN", "program": "dft", "energy_above_hull_meV_per_atom": 9, "magnetic_order": "none"}, "notes_on_the_results": {"notes": ["The free electrons' plasma energy is 4.56 eV (5.2 across c and 2.9 along c). The plasmon is given for light polarised across c, where the crystal conducts best. That polarisation's ε₁ first rises through zero at 1.68 eV, but with an ε₂ of 13 that is too damped to count as a plasmon. The lowest zero that is sharp, or has little loss, is the plasmon at 17.77 eV.", "For light polarised across c, the ε₂ of the transitions between bands is already over 1 at 0.3 eV, the lowest energy that is looked at, so no onset is given. A clear window, in which it stays under 1 just above the plasmon, is looked for only where the plasmon lies under 5 eV.", "At 633 nm, depending on the polarisation, it reflects 45% across c and 48% along c, a contrast of 3 points.", "The absorption of a small sphere of it in water has no strong, clear peak between 0.5 and 5 eV, but rises to 55 μm² per μm³ by 5 eV. The sphere's plasmon needs ε₁ near −3.5 and a small ε₂.", "From 5.00 eV to 5.97 eV, ε₁ is negative for one polarisation and positive for another, and that is the widest of several such stretches. But to count as hyperbolic it has to be larger in size than ε₂ in both, and no such range is 0.05 eV wide. Within that stretch it comes nearest at 5.47 eV, where ε is 0.64 + 7.3i across c and −0.73 + 8.4i along c."]}, "run_times": {"this_property": ["r²SCAN single point with independent-particle optics (10 atoms, 384 k-points, 192-point k-mesh for the optics, 126 bands, k·p interpolation between the k-points): 76 s on 4 vCPUs (AMD EPYC)."]}}